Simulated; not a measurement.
{"formula": "K2PbMnCl6", "space_group": "C2/m", "property": "relaxed structure and formation energy", "method": {"name": "r²SCAN+U+rVV10 (U = 1.7 eV on Mn)", "program": "dft", "known_error": "On oxides and halides with a U in our tests, it missed measured formation enthalpies by 0.03 eV per atom and volumes by 2% on average. Its competing phases and elements may have used any of our builds. Put on one zero, their energies agreed within 0.13 meV per atom in nine of ten, but about one magnetic run in fifty ended in another state."}, "notes": ["A learned potential took the relaxation's first steps, and DFT finished it. No distortion of lower symmetry was looked for, except any that an order of spins or orbitals brings, so the crystal may be unstable against one.", "The values with spin–orbit coupling rest on a further run, with no atom moved and the spins started along c. All the others leave it out. In our tests on four compounds of Pb, formation energies lay 0.12 eV per atom below measured enthalpies on average without the coupling, and 0.03 below with it.", "The hull is built from a list of measured and predicted phases of these elements, in the same method. Most of those were relaxed by a learned potential and then loosely by DFT, which in a few left the potential's cell as it was.", "The energies of the metals with a U, and of O₂, F₂ and Cl₂, each have a shift that is fitted to measured formation enthalpies.", "A label such as Cl1 counts that element's sites, in the structure's order.", "The formation energy is relative to bcc K, fcc Pb, Mn's fitted energy and Cl₂'s fitted energy.", "Our list of phases has no other structure of this formula, so none was compared.", "Its gap is called direct or indirect in the zone of the magnetic cell, which is twice as large as the crystal's primitive cell and folds its bands.", "In our tests on five chlorides and bromides, the gap in r²SCAN with a U was up to 1.5 eV too narrow.", "With spin–orbit coupling a gap in r²SCAN+U+rVV10 is usually too narrow, so it needn't be nearer the real one than the gap without.", "r²SCAN+U+rVV10 can choose the wrong magnetic order, or give one to a crystal that really has none."], "structure": {"cell": {"a": 12.497, "b": 7.33, "c": 7.462, "beta": 124.44}, "sites": [["K", "4i", 0.2441, 0, 0.7254], ["Pb", "2a", 0, 0, 0], ["Mn", "2d", 0, 0.5, 0.5], ["Cl", "4i", 0.2689, 0, 0.1613], ["Cl", "8j", 0.0605, 0.2602, 0.3287]], "relaxed_in": "r²SCAN+U+rVV10 (U = 1.7 eV on Mn)", "before_relaxation": {"source": "a calculated one from the Alexandria database", "space_group": "C2/m", "cell": {"a": 12.71, "b": 7.49, "c": 7.494, "beta": 124.59}, "sites": [["K", "4i", 0.246, 0, 0.7249], ["Pb", "2a", 0, 0, 0], ["Mn", "2d", 0, 0.5, 0.5], ["Cl", "4i", 0.2694, 0, 0.1663], ["Cl", "8j", 0.057, 0.2628, 0.3261]]}}, "values": {"formation_energy_eV_per_atom": -1.79, "energy_above_hull_meV_per_atom": 42, "band_gap_eV": 3.87, "gap_is_direct": false, "least_direct_gap_eV": 3.92, "density_g_per_cm3": 3.26, "volume_Å3_per_atom": 28.19, "magnetic_order": "antiferromagnetic", "kind_of_order_is_decided_in_this_method": true, "net_moment_μB_per_formula_unit": 0.0, "formation_energy_with_spin_orbit_eV_per_atom": -1.759, "band_gap_with_spin_orbit_eV": 3.27, "dimensions_of_bonding": 3, "is_polar": false, "nearest_neighbours_Å": {"Mn–Cl": 2.53, "Pb–Cl": 2.85, "K–Cl": 3.09}, "neighbours": {"K": "7 Cl (5 at 3.09 to 3.21 and 2 at 3.79 Å) [2 more Cl at 4.07 Å]", "Pb": "6 Cl (4 at 2.85 and 2 at 2.86 Å) [PbCl₆ octahedron, angles 84 to 96°]", "Mn": "6 Cl (4 at 2.53 and 2 at 2.54 Å) [MnCl₆ octahedron]", "Cl1": "1 Mn at 2.54 Å, 1 Pb at 2.86 Å and 3 K (1 at 3.09 and 2 at 3.79 Å)", "Cl2": "1 Mn at 2.53 Å, 1 Pb at 2.85 Å and 2 K at 3.16 and 3.21 Å"}, "lowest_mixture_of_other_formulas": [{"formula": "KMnCl3", "space_group": "Pnma", "share_of_atoms": 0.417, "formation_energy_eV_per_atom": -1.919, "structure_is_from": "the Materials Project"}, {"formula": "KPb2Cl5", "space_group": "P2_1/c", "share_of_atoms": 0.4, "formation_energy_eV_per_atom": -1.618, "structure_is_from": "the Materials Project"}, {"formula": "K4MnCl6", "space_group": "R-3c", "share_of_atoms": 0.183, "formation_energy_eV_per_atom": -2.097, "structure_is_by_analogy": true}], "energy_above_that_mixture_meV_per_atom": 42}, "notes_on_the_results": {"notes": ["Through its 6 Cl, Pb shares corners with 6 Mn. Through its 6 Cl, Mn shares corners with 6 Pb. That count leaves out K.", "Occupations of the d shells' natural orbitals, out of 1 for each spin, with U = 1.7 eV on Mn: Mn, majority 1.00 × 3, 0.99 × 2 and minority 0.10, 0.09, 0.03, 0.02 × 2."]}, "run_times": {"relaxation_and_ground_state": ["The learned potential PET-OMat, first guess at the structure, which DFT may not use (10 atoms): 8 s on 4 vCPUs (AMD EPYC).", "r²SCAN+U+rVV10 single point, 4 runs (10 atoms, spin-polarised): from 7 s (36 k-points, light settings) to 19 s (36 k-points) on 4 vCPUs, summing to 42 s.", "r²SCAN+U+rVV10 single point, 8 runs (spin-polarised): from 7 s (20 atoms, 18 k-points, light settings) to 13 s (10 atoms, 144 k-points) on 16 vCPUs, summing to 78 s.", "r²SCAN+U+rVV10 relaxation (10 atoms, 36 k-points, spin-polarised, 4 steps): 10 s on 16 vCPUs (Intel Xeon).", "r²SCAN+U+rVV10 single point with band energies, 4 runs (20 atoms, spin-polarised): from 12 s (15 k-points, bands at 10 k-points) to 22 s (72 k-points, bands at 53 k-points) on 16 vCPUs, summing to 73 s.", "r²SCAN+U+rVV10+SOC single point with band energies, 2 runs (20 atoms, 15 k-points): 21 s (bands at 10 k-points) and 31 s (with a search for the band edges over many further k-points) on 16 vCPUs (AMD EPYC).", "Together these used 60 vCPU-minutes."]}}